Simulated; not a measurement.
{"formula": "Y2PtCuAl4", "space_group": "Amm2", "property": "relaxed structure and formation energy", "method": {"name": "r²SCAN", "program": "dft", "known_error": "On alloys and other crystals with few anions or none in our tests, it missed measured formation enthalpies by 0.05 eV per atom and volumes by 1.5% on average. Its competing phases and elements may have used one too. Put on one zero, their energies agreed within 0.13 meV per atom in nine of ten, but about one magnetic run in fifty ended in another state."}, "notes": ["A learned potential took the relaxation's first steps, and DFT finished it. No distortion of lower symmetry was looked for, except any that an order of spins or orbitals brings, so the crystal may be unstable against one.", "The values with spin–orbit coupling rest on a further run, with no atom moved. All the others leave it out.", "The hull is built from a list of measured and predicted phases of these elements, in the same method. Most of those were relaxed by a learned potential and then loosely by DFT, which in a few left the potential's cell as it was.", "In our tests the cohesive energies of 22 transition metals missed by 0.4 eV per atom on average, and a compound carries its elements' errors in proportion.", "The states at the Fermi level are averaged over about 0.1 eV.", "A label such as Y1 counts that element's sites, in the structure's order.", "The formation energy is relative to hcp Y (ferromagnetic in r²SCAN, unlike the real metal; the moments lower that metal by about 40 meV per Y atom), fcc Pt, fcc Cu and fcc Al.", "Our list of phases has no other structure of this formula, so none was compared."], "values": {"formation_energy_eV_per_atom": -0.795, "energy_above_hull_meV_per_atom": 6, "cohesive_energy_eV_per_atom": 4.82, "band_gap_eV": 0.0, "states_at_fermi_level_per_eV_per_atom": 0.23, "unenhanced_sommerfeld_coefficient_mJ_per_K2_per_mol_of_atoms": 0.55, "density_g_per_cm3": 6.11, "volume_Å3_per_atom": 18.5, "magnetic_order": "none", "formation_energy_with_spin_orbit_eV_per_atom": -0.793, "band_gap_with_spin_orbit_eV": 0.0, "states_at_fermi_level_with_spin_orbit_per_eV_per_atom": 0.23, "dimensions_of_bonding": 3, "is_polar": true, "nearest_neighbours_Å": {"Cu–Al": 2.52, "Pt–Al": 2.56, "Y–Cu": 2.87, "Y–Pt": 2.89}, "neighbours": {"Y1": "3 Pt (1 at 2.89 and 2 at 3.08 Å), 10 Al (4 at 3.07, 2 at 3.20 and 4 at 3.36 Å), 2 Y at 3.70 Å and 2 Cu at 3.71 Å", "Y2": "3 Cu (1 at 2.87 and 2 at 3.10 Å), 10 Al (4 at 3.06, 2 at 3.22 and 4 at 3.32 Å), 2 Y at 3.70 Å and 2 Pt at 3.71 Å", "Pt": "6 Al (2 at 2.56 and 4 at 2.59 Å) and 3 Y (1 at 2.89 and 2 at 3.08 Å)", "Cu": "6 Al (2 at 2.52 and 4 at 2.58 Å) and 3 Y (1 at 2.87 and 2 at 3.10 Å)", "Al1": "1 Cu at 2.52 Å, 2 Pt at 2.59 Å, 4 Al (1 at 2.71, 2 at 3.08 and 1 at 3.10 Å) and 5 Y (2 at 3.06, 1 at 3.20 and 2 at 3.36 Å)", "Al2": "1 Pt at 2.56 Å, 2 Cu at 2.58 Å, 4 Al (1 at 2.64, 2 at 3.08 and 1 at 3.10 Å) and 5 Y (2 at 3.07, 1 at 3.22 and 2 at 3.32 Å)"}, "lowest_mixture_of_other_formulas": [{"formula": "YPtAl2", "space_group": "Cmcm", "share_of_atoms": 0.4, "formation_energy_eV_per_atom": -1.08, "structure_is_by_analogy": true}, {"formula": "Y2Cu5Al5", "space_group": "Pmmm", "share_of_atoms": 0.3, "formation_energy_eV_per_atom": -0.481, "structure_is_from": "Alexandria"}, {"formula": "Y3PtAl5", "space_group": "P-62m", "share_of_atoms": 0.225, "formation_energy_eV_per_atom": -0.804, "structure_is_by_analogy": true}, {"formula": "YAl2", "space_group": "Fd-3m", "share_of_atoms": 0.075, "formation_energy_eV_per_atom": -0.581, "structure_is_from": "the Materials Project"}], "energy_above_that_mixture_meV_per_atom": 6}, "structure": {"cell": {"a": 6.826, "b": 4.224, "c": 10.264}, "sites": [["Y", "2a", 0, 0, 0], ["Y", "2b", 0.5, 0, 0.1388], ["Pt", "2a", 0, 0, 0.2811], ["Cu", "2b", 0.5, 0, 0.8593], ["Al", "4c", 0.1986, 0, 0.7179], ["Al", "4c", 0.3069, 0, 0.4246]], "relaxed_in": "r²SCAN", "before_relaxation": {"source": "a calculated one from the Open Quantum Materials Database", "space_group": "Amm2", "cell": {"a": 6.817, "b": 4.279, "c": 10.256}, "sites": [["Y", "2a", 0, 0, 0], ["Y", "2b", 0.5, 0, 0.1447], ["Pt", "2a", 0, 0, 0.2821], ["Cu", "2b", 0.5, 0, 0.864], ["Al", "4c", 0.1991, 0, 0.7156], ["Al", "4c", 0.3056, 0, 0.432]]}}, "notes_on_the_results": {"notes": ["No lower state came from starting with parallel spins."]}, "run_times": {"relaxation_and_ground_state": ["The learned potential PET-MAD, first guess at the structure, which DFT may not use (8 atoms): 15 s on 4 vCPUs (AMD EPYC).", "r²SCAN single point, 5 runs (8 atoms): from 13 s (72 k-points, spin-polarised) to 25 s (576 k-points) on 4 vCPUs (AMD EPYC), summing to 92 s.", "r²SCAN relaxation, 2 runs (8 atoms): 10 s (300 k-points, 6 steps) and 13 s (576 k-points, 4 steps) on 16 vCPUs (AMD EPYC).", "r²SCAN single point with band energies (8 atoms, 288 k-points, bands at 261 k-points): 20 s on 16 vCPUs (AMD EPYC).", "r²SCAN single point with density of states (8 atoms, 144 k-points, 1,152-point k-mesh for the density of states): 11 s on 16 vCPUs (AMD EPYC).", "r²SCAN+SOC single point with density of states (8 atoms, 144 k-points, 1,152-point k-mesh for the density of states): 29 s on 16 vCPUs (AMD EPYC).", "Together these used 29 vCPU-minutes."]}}